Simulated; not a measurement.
{"material": "amorphous Si₅₄Al₂₃La₁₈B₅ oxide", "family": "silicate glasses and oxynitrides", "design": {"base": "Si", "second": "B", "second_percent": 5, "third": "La", "third_percent": 18, "fourth": "Al", "fourth_percent": 23, "nitrogen": 0}, "nominal_atomic_percent": {"Al": 8.3, "B": 1.81, "La": 6.5, "O": 63.9, "Si": 19.49}, "method": "One cell of this glass, which learned potentials quenched from the melt and DFT then relaxed. One cell's values scatter about the glass's. Springs kept the hot anions from pairing. So fast a quench leaves more disorder than a real glass has, and the composition may really crystallise or unmix. VASP then calculated the cells in r²SCAN+rVV10 at one k-point, without spin. A cell counts as relaxed if no force is over 0.15 eV/Å. A learned potential proposes how the ions follow a strain or a field, and directions in which it slides are pinned. That can leave one cell's modulus a fifth too high. The moduli are Voigt's averages, an upper bound. Neighbours are counted within 1.32 times the cation's usual distance to its three nearest anions, and their means are over the cations. The mean bond length averages each kind of bond's median. The formation energy is from the elements' crystals and molecules, whose runs had their own cutoff and k-meshes, with no correction. The electrons' responses are plain r²SCAN's. The spectrum is of independent electrons on a finer mesh, with the empty bands raised by HSE06's shift. Tauc's line is fitted where α is 30,000 to 200,000 per cm, and no gap is given where it ends well below the cells' lowest transitions. The index is at 633 nm, from ε∞ in a finite field, with that spectrum's dispersion.", "check_against_measurements": {"summary": "Against measurements on dense films and bulk glasses of oxides and oxynitrides, this method's mean error, and its root-mean-square error in a change, were: density 1% low and 5% (45 cases); Young's modulus 18% low and 21% (29 cases); index 1% high and 3% (34 cases); dielectric constant κ 3% low and 37% (76 cases); Tauc gap 13% low and 23% (31 cases, and 1 with no value). Over amorphous materials of all sorts, they were 1% high and 2% for 50 bond lengths, and 1% high and 13% for 53 coordination numbers. No formation energy or thermal conductivity was compared.", "properties": {"density": {"bar": "met", "least_change_taken_as_resolved": "12%"}, "Young's modulus": {"bar": "missed, with an error in a change of 21% (23% among films), against a bar of 11% and 64% for predicting no change", "least_change_taken_as_resolved": "26%"}, "refractive index": {"bar": "missed, with an error in a change of 4.1% among films, against a bar of 3.5% and 19% for predicting no change", "least_change_taken_as_resolved": "7%"}, "dielectric constant κ": {"bar": "missed, with an error in a change of 37% (45% among films), against a bar of 15% and 90% for predicting no change", "least_change_taken_as_resolved": "57%"}, "Tauc gap": {"bar": "missed, with an error in a change of 23%, against a bar of 9% and 39% for predicting no change", "least_change_taken_as_resolved": "26%"}, "mean bond length": {"bar": "missed, with an error in a change of 2.7% among films, against a bar of 2% and 22% for predicting no change", "least_change_taken_as_resolved": "4%"}, "mean coordination number": {"bar": "missed, with an error in a change of 13% (15% among films), against a bar of 10% and 69% for predicting no change", "least_change_taken_as_resolved": "17%"}}}, "atoms_in_the_cell": {"Al": 8, "B": 2, "La": 6, "O": 62, "Si": 19}, "density_g_per_cm3": 3.293, "mean_coordination": 4.486, "mean_bond_length_angstrom": 1.885, "formation_energy_ev_per_atom": -3.116, "static_dielectric_constant": 7.586, "refractive_index": 1.633, "tauc_gap_ev": 6.592, "electronic_dielectric_constant": 2.633, "hse06_gap_between_levels_at_gamma_ev": 5.601, "failures": ["It gave no elastic constants. They came out unstable, which this method's noise can cause."], "structure_from_the_learned_potential": {"cubic_cell_side_angstrom": 11.007, "positions_angstrom": {"Al": [[10.688, 8.593, 3.317], [3.911, 8.672, 9.761], [7.421, 1.505, 9.356], [8.53, 7.512, 4.898], [3.209, 5.127, 3.163], [4.277, 0.418, 10.747], [9.69, 9.678, 9.771], [4.111, 2.801, 8.641]], "B": [[9.1, 5.715, 7.219], [8.079, 10.894, 0.537]], "La": [[0.658, 0.108, 1.132], [1.996, 0.23, 6.883], [8.009, 6.573, 1.407], [10.839, 5.318, 4.35], [10.188, 2.533, 7.089], [9.406, 3.376, 0.002]], "O": [[2.828, 0.55, 2.858], [9.06, 2.016, 9.092], [2.385, 8.212, 0.026], [2.491, 0.766, 10.645], [0.446, 9.685, 10.016], [6.464, 1.689, 2.657], [2.379, 6.331, 2.097], [9.474, 7.328, 3.358], [4.043, 1.354, 7.591], [6.637, 0.896, 7.931], [0.659, 8.477, 1.862], [7.865, 4.236, 1.899], [10.569, 4.051, 2.319], [2.738, 9.178, 5.59], [4.736, 10.077, 3.976], [9.134, 6.19, 5.884], [10.119, 10.254, 3.171], [5.81, 5.391, 5.793], [3.503, 4.861, 7.034], [1.852, 6.843, 6.696], [10.081, 3.037, 4.635], [0.42, 7.104, 9.505], [4.922, 10.168, 6.566], [4.776, 2.083, 10.259], [2.983, 3.352, 3.067], [7.062, 3.004, 10.404], [0.818, 1.822, 2.989], [2.536, 3.133, 9.297], [5.754, 1.346, 5.471], [0.456, 9.073, 6.842], [9.442, 1.595, 2.318], [7.034, 7.054, 4.088], [5.466, 3.549, 7.81], [4.818, 4.62, 10.189], [10.513, 0.29, 6.204], [2.305, 1.709, 5.184], [0.72, 7.883, 4.536], [3.124, 8.939, 2.385], [2.294, 5.38, 4.658], [0.807, 4.431, 6.494], [0.47, 2.203, 10.967], [2.532, 8.654, 8.647], [9.228, 6.681, 8.205], [6.948, 6.016, 10.624], [6.875, 3.376, 4.188], [4.848, 7.744, 5.289], [9.413, 10.78, 0.117], [9.138, 8.122, 10.418], [4.767, 7.346, 10.372], [4.829, 5.779, 3.38], [9.076, 9.019, 5.573], [4.579, 10.202, 9.616], [7.855, 10.535, 1.868], [5.572, 6.16, 8.226], [0.896, 1.362, 8.495], [9.001, 4.433, 7.5], [7.175, 0.326, 10.68], [8.05, 0.682, 4.361], [9.291, 9.886, 8.122], [5.422, 3.646, 1.495], [4.686, 10.784, 1.299], [9.658, 5.648, 10.799]], "Si": [[2.163, 7.85, 1.654], [1.353, 8.387, 9.704], [2.355, 1.973, 3.616], [6.67, 3.351, 2.528], [9.818, 6.818, 9.701], [9.956, 9.853, 6.661], [5.612, 6.464, 4.6], [3.914, 10.356, 2.6], [2.146, 5.283, 6.287], [5.143, 4.985, 7.191], [5.581, 3.38, 10.915], [4.379, 9.266, 5.337], [1.609, 1.943, 9.836], [10.434, 2.67, 3.124], [6.757, 1.713, 4.288], [8.81, 0.199, 3.004], [1.458, 8.178, 5.93], [5.413, 0.707, 6.946], [5.556, 6.07, 9.852]]}}, "structure_relaxed_by_dft": {"cubic_cell_side_angstrom": 10.94, "positions_angstrom": {"Al": [[10.635, 8.515, 3.269], [3.887, 8.627, 9.664], [7.373, 1.499, 9.34], [8.432, 7.494, 4.846], [3.166, 5.025, 3.092], [4.301, 0.405, 10.654], [9.596, 9.69, 9.708], [4.111, 2.877, 8.621]], "B": [[8.972, 5.693, 7.184], [8.003, 10.818, 0.573]], "La": [[0.685, 0.105, 1.134], [2.024, 0.177, 6.939], [7.886, 6.643, 1.386], [10.717, 5.27, 4.333], [10.08, 2.496, 7.076], [9.374, 3.408, 0.053]], "O": [[2.807, 0.462, 2.757], [9.024, 1.977, 9.11], [2.372, 8.199, 10.918], [2.512, 0.757, 10.552], [0.426, 9.678, 9.901], [6.396, 1.725, 2.638], [2.356, 6.226, 2.005], [9.39, 7.282, 3.314], [4.014, 1.407, 7.601], [6.613, 0.894, 7.899], [0.681, 8.416, 1.827], [7.826, 4.297, 1.937], [10.558, 3.997, 2.332], [2.688, 9.13, 5.518], [4.74, 10.001, 3.939], [8.999, 6.175, 5.846], [10.072, 10.172, 3.159], [5.823, 5.368, 5.719], [3.513, 4.734, 6.945], [1.909, 6.762, 6.622], [9.99, 2.992, 4.634], [0.394, 7.085, 9.418], [4.831, 10.142, 6.544], [4.774, 2.082, 10.221], [3.016, 3.243, 3.021], [7.046, 2.98, 10.417], [0.827, 1.748, 3.039], [2.557, 3.204, 9.333], [5.693, 1.365, 5.454], [0.416, 8.942, 6.811], [9.382, 1.576, 2.319], [6.941, 7.088, 4.004], [5.52, 3.541, 7.776], [4.795, 4.589, 10.091], [10.506, 0.274, 6.167], [2.441, 1.543, 5.148], [0.703, 7.782, 4.491], [3.182, 8.781, 2.357], [2.244, 5.259, 4.59], [0.785, 4.369, 6.48], [0.496, 2.204, 0.01], [2.512, 8.638, 8.534], [9.1, 6.656, 8.175], [6.933, 5.972, 10.486], [6.857, 3.38, 4.201], [4.792, 7.696, 5.302], [9.344, 10.732, 0.169], [9.049, 8.133, 10.361], [4.719, 7.299, 10.31], [4.754, 5.75, 3.352], [8.98, 8.995, 5.516], [4.58, 10.144, 9.488], [7.771, 10.442, 1.904], [5.498, 6.161, 8.129], [0.923, 1.456, 8.443], [8.883, 4.404, 7.457], [7.096, 0.298, 10.635], [7.982, 0.673, 4.359], [9.193, 9.858, 8.057], [5.384, 3.723, 1.515], [4.716, 10.64, 1.246], [9.602, 5.68, 10.79]], "Si": [[2.171, 7.762, 1.596], [1.325, 8.372, 9.595], [2.395, 1.866, 3.592], [6.633, 3.394, 2.545], [9.724, 6.818, 9.653], [9.891, 9.788, 6.61], [5.549, 6.45, 4.552], [3.931, 10.222, 2.545], [2.14, 5.184, 6.227], [5.153, 4.943, 7.108], [5.556, 3.382, 10.882], [4.331, 9.224, 5.306], [1.637, 1.982, 9.809], [10.394, 2.617, 3.137], [6.703, 1.719, 4.275], [8.758, 0.18, 3.014], [1.446, 8.092, 5.882], [5.361, 0.738, 6.936], [5.525, 6.047, 9.752]]}}, "run_times": ["melt and quench on the learned potential PET-MAD-S 1.6 (with VASP's single points, to correct its pressure), 6 runs (97 to 102 atoms): 4,432 to 4,935 s each on 4 vCPUs (AMD EPYC).", "r²SCAN+rVV10 relaxation in VASP, 6 runs (97 to 102 atoms): 247 to 1,619 s each on 16 vCPUs (AMD EPYC, Intel Xeon).", "r²SCAN response to a field in VASP, 4 runs (97 atoms): 1,055 to 3,213 s each on 16 vCPUs (AMD EPYC, Intel Xeon).", "r²SCAN+rVV10 force constants in VASP, 4 runs (97 atoms): 579 to 1,259 s each on 16 vCPUs (AMD EPYC, Intel Xeon).", "r²SCAN+rVV10 elastic constants in VASP, 5 runs (97 to 102 atoms): 785 to 1,900 s each on 16 vCPUs (AMD EPYC, Intel Xeon).", "HSE06 levels in VASP, 4 runs (97 atoms): 134 to 718 s each on 16 vCPUs (AMD EPYC, Intel Xeon).", "r²SCAN optical spectrum in VASP, 4 runs (97 atoms): 598 to 1,331 s each on 16 vCPUs (AMD EPYC, Intel Xeon).", "r²SCAN+rVV10 elastic constants in VASP, with no result: 837 s on 16 vCPUs (Intel Xeon).", "r²SCAN response to a field in VASP (again, by damped steps, as the Born charges had missed their sum rule) (97 atoms): 1,432 s on 16 vCPUs (Intel Xeon)."]}